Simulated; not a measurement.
{"formula": "LaCuSn2", "space_group": "Cmcm", "property": "Mössbauer parameters", "of": {"nucleus": "119Sn"}, "method": {"name": "r²SCAN", "program": "dft", "known_error": "In our tests its isomer shifts missed 27 measured ones by 0.12 mm/s on average, and its splittings were typically a quarter off, and too large for tin(II)."}, "notes": ["The parameters are for atoms at rest. Velocities are for the γ ray of 23.87 keV. The splitting has the sign of eQVzz, for the excited level's tabulated quadrupole moment Q of −132 mb (Stone, IAEA, INDC(NDS)-0833, 2021). A site's number counts its element's sites in the structure's order.", "The isomer shift is against CaSnO₃ or SnO₂, from the density at the nucleus by a straight line that is fitted to the measured shifts of 27 sites. How well it ranks similar crystals hasn't been tested.", "Spin–orbit coupling is left out, which can move the gradients at and beside Sn. In our tests it moved some heavy elements' by next to nothing, and Bi's in Bi₂Se₃ by over half."], "structure": {"cell": {"a": 4.554, "b": 18.783, "c": 4.575}, "sites": [["La", "4c", 0, 0.1061, 0.25], ["Cu", "4c", 0, 0.3224, 0.25], ["Sn", "4c", 0, 0.4562, 0.25], ["Sn", "4c", 0, 0.7501, 0.25]], "relaxed_in": "r²SCAN", "starting_structure": "a calculated one from the Open Quantum Materials Database"}, "values": {"sites": {"Sn1": {"isomer_shift_mm_per_s": 1.82, "quadrupole_splitting_mm_per_s": -1.07, "Vzz_1e21_V_per_m2": 12.0, "asymmetry": 0.69, "Vzz_axis": "along c"}, "Sn2": {"isomer_shift_mm_per_s": 1.95, "quadrupole_splitting_mm_per_s": 1.52, "Vzz_1e21_V_per_m2": -18.3, "asymmetry": 0.03, "Vzz_axis": "along b"}}, "mean_isomer_shift_mm_per_s": 1.89}, "ground_state": {"method": "r²SCAN", "program": "dft", "energy_above_hull_meV_per_atom": 2, "magnetic_order": "none"}, "notes_on_the_results": {"notes": ["By Löwdin's projections, Sn1's valence shell holds 1.35 s and 2.97 p electrons, of which the p orbital along the axis of Vzz holds 0.85 electrons, and the two across it 1.06 each on average; Sn2's valence shell holds 1.47 s and 2.99 p electrons, of which the p orbital along the axis of Vzz holds 1.18 electrons, and the two across it 0.91 each on average. These counts move charge from anions to cations, so they compare only between sites with like neighbours, and to about 0.03 electron. In our tests such counts followed large changes of a gradient, but not always those of about 10%. In a few test crystals an s electron was worth about +3.6 mm/s of shift, and a p electron −0.4."]}, "run_times": {"this_property": ["r²SCAN single point with electric field gradients, 2 runs (8 atoms): 17 s (1,050 k-points) and 29 s (1,944 k-points) on 16 vCPUs (AMD EPYC).", "r²SCAN single point (8 atoms, 448 k-points): 40 s on 16 vCPUs (AMD EPYC).", "Together these used 23 vCPU-minutes."]}}